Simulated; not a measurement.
{"formula": "TiMoZn6", "space_group": "P4/mmm", "property": "electric field gradients and quadrupole couplings", "method": {"name": "r²SCAN", "program": "dft", "known_error": "In our tests on 74 crystals, 83 quadrupole couplings of various elements lay typically 10% from the measured ones, and within 25% four times in five, though small ones can be far off."}, "notes": ["The gradients are for atoms at rest. Vzz is the tensor's principal value of largest size. A coupling is the size of eQVzz/h, for the isotope's tabulated quadrupole moment Q (Stone, IAEA, INDC(NDS)-0833, 2021). A site's number counts its element's sites in the structure's order."], "caution": "Some of these results are doubtful; see the notes after them.", "values": {"sites": {"Ti": {"Vzz_1e21_V_per_m2": 1.7, "asymmetry": 0.0, "isotope": "49Ti", "quadrupole_coupling_size_MHz": 10.1, "highest_NQR_line_MHz": 2.17}, "Mo": {"Vzz_1e21_V_per_m2": -3.55, "asymmetry": 0.0, "isotope": "95Mo", "quadrupole_coupling_size_MHz": 1.89, "highest_NQR_line_MHz": 0.567}, "Zn1": {"Vzz_1e21_V_per_m2": 4.1, "asymmetry": 0.0, "Vzz_axis": "along c", "isotope": "67Zn", "quadrupole_coupling_size_MHz": 12.1, "highest_NQR_line_MHz": 3.63}, "Zn2": {"Vzz_1e21_V_per_m2": 7.31, "asymmetry": 0.0, "Vzz_axis": "along c", "isotope": "67Zn", "quadrupole_coupling_size_MHz": 21.6, "highest_NQR_line_MHz": 6.47}, "Zn3": {"Vzz_1e21_V_per_m2": 6.38, "asymmetry": 0.12, "Vzz_axis": "at right angles to c", "isotope": "67Zn", "quadrupole_coupling_size_MHz": 18.8, "highest_NQR_line_MHz": 5.63}}}, "structure": {"cell": {"a": 3.827, "c": 7.768}, "sites": [["Ti", "1a", 0, 0, 0], ["Mo", "1b", 0, 0, 0.5], ["Zn", "1c", 0.5, 0.5, 0], ["Zn", "1d", 0.5, 0.5, 0.5], ["Zn", "4i", 0, 0.5, 0.2516]], "relaxed_in": "r²SCAN", "starting_structure": "a guess, made by putting other elements into another crystal's structure, and relaxing or resizing it with learned potentials"}, "ground_state": {"method": "r²SCAN", "program": "dft", "energy_above_hull_meV_per_atom": 0, "magnetic_order": "none", "kind_of_order_is_decided_in_this_method": false}, "notes_on_the_results": {"notes": ["At Ti and Mo, a coarser mesh of k-points may change the gradient by up to a quarter, or by 0.04 × 10²¹ V/m² where it is small.", "The remaining notes are on the crystal's structure and ground state.", "The magnetic order is undecided, since the lowest states are too close to rank with confidence."]}, "run_times": {"this_property": ["r²SCAN single point with electric field gradients (8 atoms, 3,388 k-points): 15 s on 16 vCPUs (AMD EPYC).", "r²SCAN single point with electric field gradients (8 atoms, 1,620 k-points): 26 s on 4 vCPUs (AMD EPYC).", "Together these used 5.7 vCPU-minutes."]}}